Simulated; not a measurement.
{"film": "amorphous Si₃N₄", "gas": "H₂", "method": "Plane-wave PAW DFT in VASP 6.6.1, at Γ, in fixed periodic cells with one neutral molecule or atom of the gas. The learned potential PET-MAD-S 1.6, with D3, proposed the sites and paths, and chose the optimiser's steps. Any structure here was then relaxed on r²SCAN+rVV10's own forces, with a cutoff of 400 eV and VASP's standard PAW datasets for most non-metals. Those settings also gave the vibrations, and leave multiple bonds such as N₂'s about 1% too long. Energies are single points at those structures, with more accurate datasets and a cutoff of 600 eV, in r²SCAN+rVV10, rev-vdW-DF2, PBE0-D3(BJ) and r²SCAN. The last lacks long-range dispersion, and any of them may prefer another site or path than the first's. Spin is assumed to be absent. Energies have no zero-point or thermal term, unless they say so.", "cells": "The film is modelled by 6 periodic cells, with no surface, which were chosen from 32 for a low energy, a wide gap and few dangling bonds. First learned NEP potentials quenched them from the melt at a median of about 20 K/ps and a chosen density, with springs against gas molecules, and the learned PET-MAD-S 1.6 annealed those. r²SCAN, in an earlier build of our DFT code, then aged each by keeping whichever of over 100 local disturbances lowered it, and r²SCAN+rVV10 relaxed it to zero stress. This case tried 5 of them, with their atoms relaxed again in VASP.", "check_against_measurements": "This case has no verdict of its own. r²SCAN+rVV10's medians, with zero-point energy, were compared with measurements by marks that were set beforehand. Plain, melt-quenched amorphous SiO₂ passes, against silica glass. For He, Ne, H₂, O₂, Ar and N₂ the barriers to diffusion are off by 0.11 eV (14%) on average, and the permeabilities, at 200 to 1,000 °C, by a factor of 5. With Kr too, the permeabilities' activation energies are off by 0.16 eV (19%). Ar's barriers are too high, and O₂'s and N₂'s too low. SiO₂ of ordinary density that was built by bond switching is too open: its permeabilities are about 30 times too high, and their activation energies just miss their mark of 25%. A looser set of four barriers to diffusion, whose real films may differ from these cells, is off by 44%, and misses its mark of 35%. He's in amorphous ZrSiO₄ is within 1%, and water's is too low by under 10% in SiO₂ and by about a quarter in porous SiCOH, but H₂'s in hydrogenated carbon is six times too high. Against membranes that probably have pores or defects, with no mark, the activation energies of He and H₂ in SiC:H are six to eight times too high, and in the most methylated SiCOH, He's is about 20% too high and CO₂'s a third of the measured one. So a deposited film may pass a gas far more easily than these cells do.", "known_errors": "These are of the barrier to permeation in r²SCAN+rVV10, with percentages of the values' mean size. A case's cells scatter by 0.42 eV (37%) on average, as a standard deviation, so a median of five is itself rough. In cells of 22 films, nearly all of light elements, eight k-points or single points in a second code (our DFT code) each moved it by under 0.01 eV (under 1%) on average. Relaxing at the final settings moved it by 0.02 eV (1%), mostly through one cell that fell by a fifth. In the learned potential, eight copies of the cell with one molecule lowered it by 0.04 eV (3%) on average, and by up to 0.12 eV, in the 20 that converged. A harder search from another seed gave the same value, to 0.03 eV, in 24 of 28 cells, a lower one in two, a higher one in one, and no path in one. ", "film_alone": {"atoms_in_a_cell": {"N": 64, "Si": 48}, "density_g_per_cm3": 3.08, "median_gap_at_Γ_eV": {"r²SCAN+rVV10": 3.24, "rev-vdW-DF2": 2.81, "PBE0-D3(BJ)": 4.89, "r²SCAN": 3.26}}, "definitions": "A cell's path is the lowest that was found on which the gas can go on without end, in any one direction, through the periodic film. A window is a narrow place between two voids, and a top is a maximum of the energy along a path. The barrier to permeation is the highest top's energy minus the free gas's, and is negative where the whole path lies below that. The barrier to diffusion is that top's energy minus the cell's lowest site's, for a gas that has come to equilibrium among the sites. The gas has to stay whole, with no new covalent bond, though it may bind to a metal's ion, and H₂O, NH₃, HF and H₂ to any cation. Nothing here includes pinholes, cracks, grain boundaries, pores wider than a cell or transport after a reaction, any of which can carry far more in a real film. The potential searched the windows, dropping any hop in which the gas reacts, and it alone shows that a path joins up. DFT converged those of its tops that could be the highest, and their rivals, and then relaxed to both sides of the highest. A ring is a loop of the film's bonds at that top. The gas is followed in straight lines from the top to the minima on both sides, and may cross the smallest ring well before or after the top, which counts only if that ring is still whole. A larger ring is also named if one was found around the gas at the top. A top's lowest vibration is taken for the one along the path, and is left out. The gas's vibrations are harmonic, with the film held. One whose force constant is negative or under 0.05 eV/Å² is listed as soft, and is raised to that wherever it's used. The film's strain energy is that of its atoms as they stand, with the gas taken away, minus the relaxed film's. Two of the film's atoms count as bonded up to 0.33 Å beyond their covalent radii's sum, but not a metal to a metal, Si or Ge, nor two cations that only share an edge. A bond is listed as broken or made only if their distance also changes by more than 0.5 Å.", "cells_with_a_value": 5, "doubts": ["Some of these results are doubtful; see the notes after them."], "median_barrier_to_permeation_eV": {"r²SCAN+rVV10": 2.74, "rev-vdW-DF2": 2.72, "PBE0-D3(BJ)": 2.52, "r²SCAN": 2.85}, "methods_with_dispersion_agree_on_that": {"on_the_sign": true, "spread_eV": 0.22, "as_a_percent_of_r²SCAN+rVV10's": 8}, "median_barrier_to_diffusion_eV": {"r²SCAN+rVV10": 2.73, "rev-vdW-DF2": 2.67, "PBE0-D3(BJ)": 2.58, "r²SCAN": 2.71}, "r²SCAN+rVV10's_medians_with_the_gas's_zero-point_energy_eV": {"permeation": 3.0, "diffusion": 2.86}, "rough_permeability": {"about": "By transition-state theory at each cell's highest top alone: (kT/h) × (q_top/q_gas) × exp(−E/kT) × L²/(3V) ÷ RT. E is the barrier to permeation with no zero-point energy, L the path's repeat and V the cell's volume. q_top is the partition function of the gas's vibrations there, less the lowest, and q_gas the free ideal gas's in a unit volume, both from the bottoms of their wells. Every method takes r²SCAN+rVV10's vibrations. For a dilute gas, the flux through a film is this times the difference in pressure, divided by the thickness. It leaves out other paths and tops, tunnelling, the film's own motion and any change in the film on heating. It's therefore uncertain by a power of ten at best, and by many where the barrier is high, the film is cold or the cells differ.", "median_log10_of_mol_per_m_s_Pa": {"25 °C": {"r²SCAN+rVV10": -63.1, "rev-vdW-DF2": -62.7, "PBE0-D3(BJ)": -59.4, "r²SCAN": -64.9}, "200 °C": {"r²SCAN+rVV10": -44.7, "rev-vdW-DF2": -44.5, "PBE0-D3(BJ)": -42.4, "r²SCAN": -45.9}, "400 °C": {"r²SCAN+rVV10": -35.5, "rev-vdW-DF2": -35.3, "PBE0-D3(BJ)": -33.8, "r²SCAN": -36.3}, "900 °C": {"r²SCAN+rVV10": -26.1, "rev-vdW-DF2": -26.0, "PBE0-D3(BJ)": -25.2, "r²SCAN": -26.6}}, "r²SCAN+rVV10's_in_each_cell": {"25 °C": [-49.2, -72.2, -62.1, -63.1, -69.9], "200 °C": [-36.1, -50.7, -44.2, -44.7, -49.1], "400 °C": [-29.5, -39.8, -35.2, -35.5, -38.6], "900 °C": [-22.8, -28.8, -26.0, -26.1, -28.0]}}, "by_cell": {"cell 1": {"search": "The potential tried 71 windows and relaxed 31 hops among 27 sites, in 22,666 force calls. The path repeats after 10.6 Å. DFT was run at 1 of its 7 tops, and at 0 of rival paths.", "highest_top": {"energy_above_the_free_gas_eV": {"r²SCAN+rVV10": 1.94, "rev-vdW-DF2": 1.9, "PBE0-D3(BJ)": 1.74, "r²SCAN": 2.05}, "r²SCAN+rVV10": {"it_is": "a converged saddle", "zero-point_energy_above_the_free_gas's_eV": 0.21, "gas's_wavenumbers_per_cm": [730, 760, 770, 1210, 4330], "gas's_bonds_Å": [0.74], "nearest_contacts_Å": "H···N 1.94, H···N 1.96, H···N 2.20, H···Si 2.27, H···N 2.29, H···Si 2.44", "gas's_Bader_charge": -0.06, "from_its_centre_to_the_untouched_film's_nearest_atom_Å": 1.87, "film's_largest_move_Å": "N 0.27", "film's_strain_energy_eV": 0.45, "film's_bonds_changed": "none", "gas's_atoms_from_its_centre_Å": "H -0.18 0.19 -0.26; H 0.18 -0.19 0.26", "film's_atoms_within_4_Å_of_that_centre": "N -0.96 -1.52 1.14; N 0.23 0.74 -2.08; N 1.60 1.44 0.66; Si 1.53 1.45 -1.05; Si -2.03 -0.17 1.31; Si -1.54 -1.84 -0.45; N -2.41 -0.29 -0.42; Si 0.21 1.90 1.65; N -1.20 1.07 2.21; N -0.39 -2.19 -1.69; Si 0.28 -0.95 -2.74; Si -0.13 -2.25 2.43; Si -1.10 1.87 -2.53; N 2.53 -0.47 2.25; N 3.01 0.69 -1.56; N -0.17 3.45 0.90; Si 3.04 1.03 1.58; N 1.08 3.06 -1.57; N 1.39 -2.90 1.82; Si -3.43 0.64 -1.48; N -1.59 3.19 -1.45; Si 2.90 -2.00 1.55; Si -0.18 3.89 -0.73; N 1.91 -1.03 -3.33; N -2.51 0.98 -2.95"}}, "barrier_to_diffusion_eV": {"r²SCAN+rVV10": 1.95, "rev-vdW-DF2": 1.88, "PBE0-D3(BJ)": 1.84, "r²SCAN": 1.93}, "the_step_across_that_top_in_r²SCAN+rVV10": {"gas's_move_Å": 3.4, "film's_largest_move_Å": 0.1, "smallest_ring_found_that_the_gas_passes_through": "Si₅N₅", "top_above_the_minima_on_its_two_sides,_at_the_relaxations'_settings_eV": [1.58, 0.82]}}, "cell 2": {"search": "The potential tried 74 windows and relaxed 62 hops among 33 sites, in 38,072 force calls. The path repeats after 10.7 Å. DFT was run at 3 of its 6 tops, and at 3 of rival paths.", "highest_top": {"energy_above_the_free_gas_eV": {"r²SCAN+rVV10": 3.26, "rev-vdW-DF2": 3.18, "PBE0-D3(BJ)": 3.03, "r²SCAN": 3.37}, "r²SCAN+rVV10": {"it_is": "a converged saddle", "zero-point_energy_above_the_free_gas's_eV": 0.26, "gas's_wavenumbers_per_cm": [740, 1010, 1140, 1470, 4160], "gas's_bonds_Å": [0.747], "nearest_contacts_Å": "H···N 1.89, H···Si 1.92, H···N 1.97, H···N 1.99, H···N 1.99, H···Si 2.00", "gas's_Bader_charge": -0.09, "from_its_centre_to_the_untouched_film's_nearest_atom_Å": 1.65, "film's_largest_move_Å": "N 0.36", "film's_strain_energy_eV": 0.62, "film's_bonds_changed": "none", "gas's_atoms_from_its_centre_Å": "H 0.15 0.34 0.04; H -0.15 -0.34 -0.04", "film's_atoms_within_4_Å_of_that_centre": "Si -1.69 0.71 0.43; N 0.87 -0.49 -1.74; Si 1.31 -0.42 1.47; N -0.45 0.42 1.93; N -1.89 -0.55 -0.76; N 2.00 0.86 0.46; Si 1.78 0.93 -1.30; Si -0.78 -0.45 -2.22; N -1.22 2.27 -0.17; N 1.56 -1.94 0.68; Si 1.47 -1.97 -1.10; Si -0.65 2.49 -1.77; N 1.10 2.46 -1.62; N -0.98 1.13 -2.87; Si -1.33 -0.79 2.97; Si -0.17 2.10 2.70; N -1.42 -2.33 2.13; N 0.29 -3.20 -1.49; Si 2.37 2.33 1.37; N -3.28 1.35 0.68; N 1.75 -0.58 3.12; Si -3.48 -1.21 -0.77; N 0.89 3.19 1.82; N -1.01 -1.76 -3.32"}}, "barrier_to_diffusion_eV": {"r²SCAN+rVV10": 2.92, "rev-vdW-DF2": 2.8, "PBE0-D3(BJ)": 2.82, "r²SCAN": 2.9}, "the_step_across_that_top_in_r²SCAN+rVV10": {"gas's_move_Å": 4.2, "film's_largest_move_Å": 0.2, "smallest_ring_found_that_the_gas_passes_through": "Si₄N₄", "top_above_the_minima_on_its_two_sides,_at_the_relaxations'_settings_eV": [2.53, 0.48]}}, "cell 3": {"search": "The potential tried 71 windows and relaxed 23 hops among 30 sites, in 18,300 force calls. The path repeats after 10.4 Å. DFT was run at 2 of its 5 tops, and at 0 of rival paths.", "highest_top": {"energy_above_the_free_gas_eV": {"r²SCAN+rVV10": 2.71, "rev-vdW-DF2": 2.68, "PBE0-D3(BJ)": 2.47, "r²SCAN": 2.81}, "r²SCAN+rVV10": {"it_is": "a converged saddle", "zero-point_energy_above_the_free_gas's_eV": 0.21, "gas's_wavenumbers_per_cm": [470, 820, 980, 1310, 4250], "gas's_bonds_Å": [0.743], "nearest_contacts_Å": "H···N 1.92, H···N 1.96, H···Si 2.04, H···Si 2.11, H···Si 2.20, H···N 2.23", "gas's_Bader_charge": -0.07, "from_its_centre_to_the_untouched_film's_nearest_atom_Å": 1.38, "film's_largest_move_Å": "N 0.71", "film's_strain_energy_eV": 0.75, "film's_bonds_changed": "none", "gas's_atoms_from_its_centre_Å": "H -0.27 -0.25 0.04; H 0.27 0.25 -0.04", "film's_atoms_within_4_Å_of_that_centre": "Si -0.88 1.02 1.52; N 0.91 0.86 1.66; N -1.03 -0.49 -1.75; N -1.37 1.83 0.05; Si -0.20 -1.82 -1.37; Si 1.84 -0.57 1.26; N 0.95 -2.10 0.28; Si -1.82 0.89 -1.40; N -2.01 -0.41 1.63; N 3.11 -0.39 0.26; N 0.98 0.61 -3.13; Si -1.57 -1.93 2.44; N -1.03 -3.24 -0.96; Si -0.18 -3.50 0.47; Si 1.79 2.34 2.03; N 0.67 -2.29 -2.78; N -0.25 -1.41 3.39; N -3.49 0.61 -1.00; N -1.33 2.20 2.79; N -1.69 1.91 -2.89; Si -1.63 3.54 -0.10; N 0.76 3.56 1.44; N 2.49 -1.05 2.86; Si 1.50 -1.03 -3.55"}}, "barrier_to_diffusion_eV": {"r²SCAN+rVV10": 2.66, "rev-vdW-DF2": 2.6, "PBE0-D3(BJ)": 2.52, "r²SCAN": 2.63}}, "cell 4": {"search": "The potential tried 71 windows and relaxed 24 hops among 28 sites, in 19,065 force calls. The path repeats after 19.0 Å. DFT was run at 1 of its 9 tops, and at 0 of rival paths.", "highest_top": {"energy_above_the_free_gas_eV": {"r²SCAN+rVV10": 2.74, "rev-vdW-DF2": 2.72, "PBE0-D3(BJ)": 2.52, "r²SCAN": 2.85}, "r²SCAN+rVV10": {"it_is": "a converged saddle", "zero-point_energy_above_the_free_gas's_eV": 0.26, "gas's_wavenumbers_per_cm": [830, 1010, 1190, 1380, 4210], "gas's_bonds_Å": [0.745], "nearest_contacts_Å": "H···N 1.89, H···N 1.92, H···Si 1.97, H···Si 2.05, H···N 2.18, H···N 2.20", "gas's_Bader_charge": -0.09, "from_its_centre_to_the_untouched_film's_nearest_atom_Å": 1.76, "film's_largest_move_Å": "N 0.30", "film's_strain_energy_eV": 0.44, "film's_bonds_changed": "none", "gas's_atoms_from_its_centre_Å": "H -0.16 -0.20 -0.27; H 0.16 0.20 0.27", "film's_atoms_within_4_Å_of_that_centre": "Si 1.33 0.57 -1.31; N 0.16 -1.02 1.75; N -0.36 0.89 -1.80; Si -1.44 -0.90 1.17; N 1.81 -1.09 -0.62; N -2.04 0.62 0.57; Si -1.48 1.64 -0.66; N 1.66 1.73 -0.22; Si 1.45 -1.83 0.92; N -1.76 -2.11 -0.02; N -0.78 3.04 0.22; Si 0.77 -0.36 3.17; Si 2.27 2.15 1.16; Si -0.52 -3.27 -0.48; Si -0.82 0.35 -3.33; N 0.87 -3.37 0.65; N 2.29 0.83 2.67; N 2.14 0.68 -2.85; N 0.09 -3.10 -1.95; N -2.76 -0.85 2.33; Si -3.57 0.20 1.23; Si -0.55 3.26 1.96; Si 2.86 -2.10 -1.53; N -2.88 2.09 -1.52; N 2.71 -1.95 2.18"}}, "barrier_to_diffusion_eV": {"r²SCAN+rVV10": 2.73, "rev-vdW-DF2": 2.67, "PBE0-D3(BJ)": 2.58, "r²SCAN": 2.71}}, "cell 5": {"search": "The potential tried 73 windows and relaxed 33 hops among 31 sites, in 24,924 force calls. The path repeats after 10.9 Å. DFT was run at 1 of its 4 tops, and at 5 of rival paths.", "highest_top": {"energy_above_the_free_gas_eV": {"r²SCAN+rVV10": 3.15, "rev-vdW-DF2": 3.02, "PBE0-D3(BJ)": 2.95, "r²SCAN": 3.27}, "r²SCAN+rVV10": {"it_is": "a converged saddle", "zero-point_energy_above_the_free_gas's_eV": 0.23, "gas's_wavenumbers_per_cm": [510, 860, 1220, 1350, 4180], "gas's_bonds_Å": [0.746], "nearest_contacts_Å": "H···Si 1.87, H···N 1.96, H···N 2.00, H···Si 2.08, H···N 2.08, H···N 2.14", "gas's_Bader_charge": -0.1, "from_its_centre_to_the_untouched_film's_nearest_atom_Å": 1.8, "film's_largest_move_Å": "N 0.28", "film's_strain_energy_eV": 0.59, "film's_bonds_changed": "none", "gas's_atoms_from_its_centre_Å": "H -0.10 -0.35 0.09; H 0.10 0.35 -0.09", "film's_atoms_within_4_Å_of_that_centre": "Si 1.55 -0.64 -0.77; N -0.91 0.83 1.66; N 0.19 -1.32 -1.58; Si 0.94 0.53 1.80; N -1.78 0.31 -1.11; N 2.02 0.51 0.48; Si -1.78 1.43 0.19; Si -0.72 -0.07 -2.40; N 0.59 -1.09 2.26; N -0.79 2.81 -0.21; Si -0.94 -0.47 2.88; Si -0.70 -2.75 -1.24; N 0.22 1.35 -2.81; N 2.41 -0.06 -2.15; Si -2.89 -1.02 -1.04; N 2.57 -2.00 -0.58; N -1.13 -3.22 0.42; N -3.21 -1.41 0.62; Si 3.16 1.67 0.08; N 1.64 1.51 3.03; Si 0.65 3.71 0.39; N -2.29 -2.40 -1.88; Si -2.38 -2.63 1.46; Si 1.80 0.94 -3.38; N 2.32 3.20 -0.02; Si 1.51 -2.46 2.70"}}, "barrier_to_diffusion_eV": {"r²SCAN+rVV10": 2.98, "rev-vdW-DF2": 2.81, "PBE0-D3(BJ)": 2.88, "r²SCAN": 2.97}, "the_step_across_that_top_in_r²SCAN+rVV10": {"gas's_move_Å": 6.1, "film's_largest_move_Å": 0.4, "smallest_ring_found_that_the_gas_passes_through": "Si₄N₄", "top_above_the_minima_on_its_two_sides,_at_the_relaxations'_settings_eV": [2.36, 1.41]}}}, "notes_on_the_results": {"doubts": ["The gas broke up or bonded to the film in 105 of the learned potential's 1224 relaxations to a site, and in r²SCAN+rVV10's runs at 1 of 28 sites and tops. Those runs are left out. Many starts force it into tight places, so that share isn't a likelihood. Such a reaction could hold it more tightly, or carry it through in another form. A path also has to go round any hop in which it reacts, which can make the barrier far higher.", "In r²SCAN+rVV10 the gas reacts with the film on its way down from cell 3's highest top. That top is still counted, but the gas wouldn't stay whole on that path.", "In r²SCAN+rVV10 the gas reacts with the film on its way down from cell 4's highest top. That top is still counted, but the gas wouldn't stay whole on that path."]}, "run_times": ["r²SCAN+rVV10 relaxation and vibrations of the free gas, in VASP (2 atoms): 198 s on 16 vCPUs (AMD EPYC).", "single points in r²SCAN+rVV10, then rev-vdW-DF2, then r²SCAN, then PBE0-D3(BJ), in VASP, 16 runs (2 to 114 atoms): 162 to 1,591 s each on 16 vCPUs (AMD EPYC, Intel Xeon).", "r²SCAN+rVV10 relaxation of the film alone, in VASP, 7 runs (112 atoms): 123 to 278 s each on 16 vCPUs (AMD EPYC, Intel Xeon).", "the search for sites and paths with the learned potential PET-MAD-S 1.6, 5 runs (114 atoms): 2,857 to 6,661 s each on 16 vCPUs (AMD EPYC).", "r²SCAN+rVV10 relaxation of the gas at a site, in VASP, 12 runs (114 atoms): 112 to 230 s each on 16 vCPUs (AMD EPYC, Intel Xeon).", "r²SCAN+rVV10 search for the saddle at a top, in VASP, 16 runs (114 atoms): 283 to 1,822 s each on 16 vCPUs (AMD EPYC, Intel Xeon).", "r²SCAN+rVV10 relaxations from both sides of the highest top, in VASP, 5 runs (114 atoms): 737 to 1,591 s each on 16 vCPUs (AMD EPYC).", "single points in r²SCAN+rVV10, in VASP, 10 runs (112 atoms): 163 to 358 s each on 16 vCPUs (AMD EPYC).", "r²SCAN+rVV10 vibrations of the gas in the held film, in VASP, 10 runs (114 atoms): 354 to 1,139 s each on 16 vCPUs (AMD EPYC, Intel Xeon)."]}